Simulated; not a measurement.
{"formula": "Ba(IO3)2·H2O", "space_group": "C2/c", "property": "relaxed structure and ground state", "method": {"name": "RPBE", "program": "dft", "in_general": "The crystal is relaxed with density functional theory in a plane-wave PAW code, using RPBE, a GGA functional, with spin. DFT starts from a learned potential's guess (PET-MAD or PET-OMat) where that lies near the starting structure, and from the starting structure too where the guess goes far. A few collinear magnetic orders are tried wherever a moment survives, and the relaxation keeps the starting symmetry unless such an order lowers it. All this is at 0 K, for perfectly ordered crystals, without zero-point energy, spin–orbit coupling, a Hubbard U or long-range dispersion forces."}, "structure": {"cell": {"a": 15.061, "b": 8.542, "c": 9.42, "beta": 133.41}, "sites": [["Ba", "4e", 0, 0.1713, 0.25], ["H", "8f", 0.0283, 0.2224, 0.8576], ["I", "8f", 0.1809, 0.4906, 0.6934], ["O", "4e", 0, 0.8463, 0.25], ["O", "8f", 0.0809, 0.3346, 0.0874], ["O", "8f", 0.1667, 0.0776, 0.6397], ["O", "8f", 0.1659, 0.4277, 0.4915]], "relaxed_in": "RPBE", "starting_structure": "a measured one from the Crystallography Open Database", "before_relaxation": {"space_group": "C2/c", "cell": {"a": 13.169, "b": 7.987, "c": 9.048, "beta": 131.23}, "sites": [["Ba", "4e", 0, 0.1412, 0.25], ["H", "8f", 0.0321, 0.26, 0.8604], ["I", "8f", 0.1882, 0.4663, 0.6974], ["O", "4e", 0, 0.8015, 0.25], ["O", "8f", 0.0892, 0.343, 0.0969], ["O", "8f", 0.145, 0.0503, 0.6326], ["O", "8f", 0.1864, 0.4098, 0.5028]]}}, "values": {"volume_Å3_per_atom": 18.34, "density_g_per_cm3": 3.81, "formation_energy_eV_per_atom": -0.907, "band_gap_eV": 3.85, "least_direct_gap_eV": 3.96, "magnetic_order": "none"}, "measured": ["Measured at an unlisted temperature: a = 13.169 Å, b = 7.987 Å, c = 9.048 Å and β = 131.23° (Kellersohn et al., Acta Crystallographica B, 1992; COD 2100756). The relaxed volume is 23.0% larger. In the measured cell, the relaxed fractional coordinates put the farthest atom 0.36 Å from its measured place. One Ba atom's 11 nearest O in the measured crystal lie at a mean of 2.93 Å, and in the relaxed one the same atoms lie at a mean of 3.23 Å. One I atom's 3 nearest O in the measured crystal lie at a mean of 1.80 Å, and in the relaxed one the same atoms lie at a mean of 1.84 Å. Either the calculation or the measurement may be at fault, since published coordinates are often much less sure than the cell."], "notes_on_the_results": {"notes": ["Relaxed Ba(IO₃)₂·H₂O: space group C2/c, 24 atoms in the primitive cell, 18.34 Å³ per atom, 3.81 g/cm³", "Neighbours: Ba has 7 O (3 at 2.78, 2 at 2.89 and 2 at 2.90 Å). H has 1 O at 0.98 Å, and faces 1 O at 1.97 Å (O–H···O 172°). I has 3 O (1 at 1.83, 1 at 1.84 and 1 at 1.85 Å) [IO₃ trigonal pyramid]. O1 has 2 H at 0.98 Å (106° apart) and 1 Ba at 2.78 Å. O2, O3 and O4 have 1 I at 1.83 to 1.85 Å and 1 Ba at 2.78 to 2.90 Å.", "Formation energy: −0.907 eV per atom, from bcc Ba (space group Im-3m), H₂ molecules, solid I₂ (space group Cmce) and O₂ molecules.", "Magnetism: no moments survive from a start with parallel spins.", "Band gap (RPBE): 3.85 eV, indirect, from Γ to the zone-boundary point k = (0.5, 0.5, 0). The least direct gap is 3.96 eV, at a point near k = (0.4, 0.4, 0). Here k is in the reciprocal axes of the conventional cell."]}, "run_times": {"this_calculation": ["RPBE single point (24 atoms, 3×3×3 k-mesh, spin-polarised): 11 s on 4 vCPUs (AMD EPYC).", "RPBE single point (24 atoms, 96 k-points): 6 s on 16 vCPUs (AMD EPYC).", "RPBE relaxation, 2 runs (24 atoms): 5 s (24 k-points, 2 steps) and 12 s (3×3×3 k-mesh, 12 steps) on 16 vCPUs.", "RPBE single point with band energies (24 atoms, 24 k-points, bands at 74 k-points): 9 s on 16 vCPUs (AMD EPYC).", "RPBE single point with band energies (24 atoms, 24 k-points, bands at 28 k-points): 12 s on 4 vCPUs (AMD EPYC).", "Together these used 10 vCPU-minutes."]}}